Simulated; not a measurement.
{"formula": "InNpO4", "space_group": "Cmmm", "property": "magnetic ground state among collinear orders", "method": {"name": "r²SCAN+U (U = 1 eV on Np)", "program": "dft", "known_error": "Our tests don't give its error for the magnetic order of a compound of Np or Pu, and it can choose the wrong order, or give one to a crystal that really has none."}, "notes": ["The moments are spins alone, and a site's is that within a sphere whose radius is about 0.4 of its atom's shortest bond.", "A label such as O1 counts that element's sites, in the structure's order.", "The values with spin–orbit coupling rest on a further run, with no atom moved and the spins started along c. All the others leave it out. A small change in an actinide's spin doesn't show that the coupling matters little.", "The moments on neptunium are the spins alone, without the orbital moment, which opposes the spin and is usually as large or larger. The real moments on neptunium, and their order, may be quite different, or they may vanish."], "caution": "Some of these results are doubtful; see the notes after them.", "structure": {"cell": {"a": 6.826, "b": 6.899, "c": 3.505}, "sites": [["In", "2a", 0, 0, 0], ["Np", "2c", 0.5, 0, 0.5], ["O", "4h", 0.1995, 0, 0.5], ["O", "4i", 0, 0.3067, 0]], "relaxed_in": "r²SCAN+U (U = 1 eV on Np)", "starting_structure": "a calculated one from the Alexandria database"}, "values": {"magnetic_order": "antiferromagnetic", "kind_of_order_is_decided_in_this_method": true, "net_moment_μB_per_formula_unit": 0.0, "site_moments_μB": {"Np": [1.81, -1.81], "O1": [0.08, -0.08], "O2": [0.03, -0.03]}, "with_spin_orbit": {"sizes_of_spin_moments_μB": {"Np": 1.67}}, "without_it_on_the_same_k_points": {"sizes_of_spin_moments_μB": {"Np": 1.81}}, "list_of_orders": [{"order": "the ground state's order (spins opposed in none of the Np–Np pairs at 3.50 Å, none at 4.82 Å, all at 4.89 Å and all at 6.83 Å)", "energy_meV_per_magnetic_atom": -3.5}, {"order": "spins opposed in none of the Np–Np pairs at 3.50 Å, half at 4.82 Å, half at 4.89 Å and all at 6.83 Å", "energy_meV_per_magnetic_atom": -3.4}, {"order": "spins opposed in none of the Np–Np pairs at 3.50 Å, all at 4.82 Å, none at 4.89 Å and all at 6.83 Å", "energy_meV_per_magnetic_atom": -3.1}, {"order": "spins opposed in none of the Np–Np pairs at 3.50 Å, half at 4.82 Å, half at 4.89 Å and none at 6.83 Å", "energy_meV_per_magnetic_atom": -0.2}, {"order": "parallel spins", "energy_meV_per_magnetic_atom": 0}, {"order": "spins opposed in all of the Np–Np pairs at 3.50 Å, none at 4.82 Å, all at 4.89 Å and all at 6.83 Å", "energy_meV_per_magnetic_atom": 14.1}]}, "ground_state": {"method": "r²SCAN+U", "program": "dft", "energy_above_hull_meV_per_atom": 44}, "notes_on_the_results": {"notes": ["By their coarse meshes of k-points, the list's energies can be several meV off.", "Spins are parallel out to 3.50 Å, and opposed in half of the Np–Np pairs at 4.85 Å and in half at 5.99 Å. The spins form alternating (110) layers, 4.9 Å apart.", "This is the lowest state found from 12 collinear starts. The list's distances and energies, per Np, are from rougher runs with fewer k-points, on the structure relaxed from parallel spins. With the full k-points, and relaxed only where that promised a gain, this state lies 3.5 meV per Np below parallel spins. Relaxing this order promised next to no gain, so its structure is the one to which the parallel start relaxed. The list leaves out further states, from −0.2 up.", "An order of the f orbitals strains the crystal by up to 0.8% and shifts atoms by up to 0.07 Å, which is averaged out in the structure that is given.", "The electrons with a U may settle in several states, and this is the lowest that a search found in this cell. The orbitals with a U have less symmetry than the starting structure, and the atoms were free to follow. A run that starts from free atoms' orbitals, with high parallel spins, ends instead in another insulating state. That lies 15 meV per atom above the lowest state that a search of the orbitals finds, with both on a starting guess that a learned potential had relaxed and DFT hadn't."]}}